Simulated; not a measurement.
{"formula": "AgVO2(IO3)2", "space_group": "Pccn", "property": "relaxed structure and ground state", "method": {"name": "RPBE", "program": "dft", "in_general": "The crystal is relaxed with density functional theory in a plane-wave PAW code, using RPBE, a GGA functional, with spin. DFT starts from a learned potential's guess (PET-MAD or PET-OMat) where that lies near the starting structure, and from the starting structure too where the guess goes far. A few collinear magnetic orders are tried wherever a moment survives, and the relaxation keeps the starting symmetry unless such an order lowers it. All this is at 0 K, for perfectly ordered crystals, without zero-point energy, spin–orbit coupling, a Hubbard U or long-range dispersion forces."}, "structure": {"cell": {"a": 12.305, "b": 21.565, "c": 13.986}, "sites": [["Ag", "8e", 0.1968, 0.1576, 0.2285], ["Ag", "8e", 0.1823, 0.1427, 0.0012], ["V", "8e", 0.2128, 0.6074, 0.2467], ["V", "8e", 0.213, 0.6022, 0.9995], ["I", "8e", 0.0157, 0.5202, 0.3748], ["I", "8e", 0.0501, 0.2062, 0.6198], ["I", "8e", 0.0767, 0.6889, 0.6201], ["I", "8e", 0.0968, 0.0349, 0.392], ["O", "8e", 0.1577, 0.1469, 0.6067], ["O", "8e", 0.0636, 0.0917, 0.125], ["O", "8e", 0.0277, 0.1298, 0.8875], ["O", "8e", 0.2049, 0.0928, 0.3749], ["O", "8e", 0.0999, 0.2468, 0.7274], ["O", "8e", 0.1461, 0.6651, 0.7325], ["O", "8e", 0.0787, 0.2399, 0.0213], ["O", "8e", 0.1174, 0.5382, 0.2748], ["O", "8e", 0.1045, 0.5284, 0.4793], ["O", "8e", 0.1764, 0.6704, 0.5232], ["O", "8e", 0.1016, 0.6408, 0.0112], ["O", "8e", 0.1474, 0.5155, 0.9928], ["O", "8e", 0.1088, 0.5133, 0.7868], ["O", "8e", 0.1284, 0.6632, 0.2365], ["O", "8e", 0.2405, 0.6073, 0.8778], ["O", "8e", 0.2418, 0.5796, 0.1313]], "relaxed_in": "RPBE", "starting_structure": "a measured one from the Crystallography Open Database", "before_relaxation": {"space_group": "Pccn", "cell": {"a": 10.709, "b": 17.599, "c": 14.286}, "sites": [["Ag", "8e", 0.2408, 0.135, 0.2419], ["Ag", "8e", 0.2472, 0.1305, 0.0127], ["V", "8e", 0.2363, 0.605, 0.2347], ["V", "8e", 0.2375, 0.6113, 0.9906], ["I", "8e", 0.0036, 0.5125, 0.3763], ["I", "8e", 0.014, 0.217, 0.6242], ["I", "8e", 0.0176, 0.7065, 0.6231], ["I", "8e", 0.0403, 0.0181, 0.3755], ["O", "8e", 0.0689, 0.1196, 0.6229], ["O", "8e", 0.0716, 0.1034, 0.1226], ["O", "8e", 0.1015, 0.1341, 0.8796], ["O", "8e", 0.1036, 0.1126, 0.3793], ["O", "8e", 0.107, 0.2466, 0.7253], ["O", "8e", 0.1085, 0.6657, 0.7213], ["O", "8e", 0.1101, 0.2498, 0.0274], ["O", "8e", 0.112, 0.5272, 0.2759], ["O", "8e", 0.1161, 0.5231, 0.4722], ["O", "8e", 0.1189, 0.6729, 0.5283], ["O", "8e", 0.1263, 0.6679, 0.024], ["O", "8e", 0.1288, 0.5194, 0.9771], ["O", "8e", 0.1345, 0.5142, 0.778], ["O", "8e", 0.1404, 0.674, 0.2209], ["O", "8e", 0.242, 0.6294, 0.8755], ["O", "8e", 0.2495, 0.5663, 0.1263]]}}, "values": {"volume_Å3_per_atom": 19.33, "density_g_per_cm3": 3.87, "formation_energy_eV_per_atom": -0.7, "band_gap_eV": 1.35, "least_direct_gap_eV": 1.35, "magnetic_order": "none"}, "measured": ["The calculation began from the structure of COD 7024505 (Sun et al., Dalton transactions (Cambridge, England : 2003), 2010, doi:10.1039/b917907k)."], "notes_on_the_results": {"notes": ["Relaxed AgVO₂(IO₃)₂: space group Pccn, 192 atoms in the primitive cell, 19.33 Å³ per atom, 3.87 g/cm³", "Neighbours: Ag1 has 4 O (1 at 2.38, 2 at 2.48 and 1 at 2.61 Å) [AgO₄, with angles of 91 to 121°]. Ag2 has 5 O at 2.46 to 2.52 Å. V1 and V2 have 5 O at 1.59 to 2.14 Å [distorted VO₅ square pyramid]. I1, I2, I3 and I4 have 3 O at 1.81 to 1.92 Å [IO₃ trigonal pyramid]. O1, O2 and O4 have 1 I at 1.82 to 1.85 Å and 2 Ag at 2.46 to 2.61 Å. O3, O5 and O7 have 1 I at 1.81 to 1.84 Å and 1 Ag at 2.38 to 2.49 Å (I–O–Ag 120 to 136°). O6, O8, O10 and O12 have 1 I at 1.86 to 1.92 Å and 1 V at 1.94 to 2.14 Å (I–O–V 128 to 135°). O9 and O13 have 1 I at 1.81 to 1.83 Å. O11 and O14 have 1 V at 1.59 to 1.61 Å. O15 has 2 V at 1.74 and 1.92 Å (173° apart). O16 has 2 V at 1.76 and 1.94 Å (139° apart). The shortest Ag–Ag distance is 3.20 Å and V–V 3.46 Å.", "DFT ends in this structure both from the starting structure and from a learned potential's guess.", "Formation energy: −0.700 eV per atom, from fcc Ag (space group Fm-3m), bcc V (space group Im-3m), solid I₂ (space group Cmce) and O₂ molecules.", "Magnetism: no moments survive from a start with parallel spins.", "Band gap (RPBE): 1.35 eV, direct, at a point near k = (0, 0, 0.22). The valence bands are as high at the zone-boundary point k = (0.5, 0, 0), to within 0.01 eV. Here k is in the reciprocal axes of the conventional cell."]}, "run_times": {"this_calculation": ["The learned potential PET-OMat, first guess at the structure, which DFT may not use (192 atoms): 44 s on 4 vCPUs (AMD EPYC).", "RPBE single point, 3 runs (192 atoms): from 3.4 min to 7.4 min (both of those: 4 k-points, spin-polarised) on 16 vCPUs, summing to 16 min.", "RPBE relaxation, 4 runs (192 atoms, 4 k-points): from 93 s (2 steps) to 14 min (17 steps) on 16 vCPUs (AMD EPYC), summing to 24 min.", "RPBE single point with band energies, 2 runs (192 atoms, 4 k-points): 5.3 min (bands at 26 k-points) and 5.9 min (bands at 34 k-points) on 16 vCPUs.", "Together these used 13 vCPU-hours."]}}